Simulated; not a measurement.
{"formula": "Sr3RhTiO7", "space_group": "I4mm", "property": "band gap", "method": {"name": "HSE06, without phonons or spin–orbit coupling", "program": "dft", "known_error": "In our tests HSE06 and r²SCAN disagreed on which magnets are half-metals, as on Co₂MnSi and Co₂FeSi, and we have no test of one spin's gap against measurement."}, "notes": ["HSE06 exaggerates a metal's splitting of the spins, and can make a half-metal of one that really has no such gap, or no moments.", "The calculation keeps the crystal's symmetry, so it could miss a gap that needs orbitals or charges to order, or atoms to pair.", "Spin–orbit coupling, which is left out, can open a gap in a partly filled 4d or 5d shell.", "An atomic sphere holds only a third to three quarters of a 4d or 5d ion's spin.", "The remaining notes are on the crystal's structure and ground state.", "Without a U, r²SCAN can turn an insulating oxide or halide with moments into a metal.", "r²SCAN can give a metal moments that are too large, or that the real one lacks, and can choose the wrong order."], "caution": "The crystal's structure or ground state is in some doubt; see the notes after the results.", "values": {"band_gap_eV": 0.0, "gap_of_one_spin_eV": 0.92, "sizes_of_the_largest_moments_within_atomic_spheres_μB": {"Rh": 0.53, "O": 0.17}}, "structure": {"cell": {"a": 3.905, "c": 20.404}, "sites": [["Sr", "2a", 0, 0, 0], ["Sr", "2a", 0, 0, 0.1835], ["Sr", "2a", 0, 0, 0.3689], ["Rh", "2a", 0, 0, 0.7819], ["Ti", "2a", 0, 0, 0.5863], ["O", "2a", 0, 0, 0.4908], ["O", "2a", 0, 0, 0.6828], ["O", "2a", 0, 0, 0.8808], ["O", "4b", 0, 0.5, 0.0874], ["O", "4b", 0, 0.5, 0.2801]], "relaxed_in": "r²SCAN", "starting_structure": "a calculated one, made by putting other elements into a structure from the Materials Project or the Crystallography Open Database and relaxing it with the learned potential PET-OMat"}, "ground_state": {"method": "r²SCAN", "program": "dft", "energy_above_hull_meV_per_atom": 13, "band_gap_eV": 0.0, "magnetic_order": "ferromagnetic", "kind_of_order_is_decided_in_this_method": false}, "notes_on_the_results": {"notes": ["It is a half-metal in HSE06: the majority spin has a gap of 0.92 eV, with the Fermi level about 0.7 eV above the gap's lower edge.", "In r²SCAN it isn't a half-metal.", "The remaining notes are on the crystal's structure and ground state.", "The magnetic order is undecided, since the lowest states are too close to rank with confidence.", "The ground state leaves out spin–orbit coupling, which is strong on Rh, and can change or remove the moments, and with them the order and any gap."]}, "run_times": {"this_property": ["HSE06 single point with band energies, 2 runs (12 atoms, 147 k-points, bands at 7 k-points, spin-polarised): 6.8 to 7.8 min each on 16 vCPUs (AMD EPYC).", "PBEsol+U single point, 4 runs (12 atoms, 25 k-points, spin-polarised): 8 to 11 s each on 4 vCPUs (AMD EPYC), summing to 39 s.", "PBEsol+U search for the lowest filling of the orbitals (12 atoms, 25 k-points, spin-polarised, light settings): 72 s on 4 vCPUs (AMD EPYC).", "Together these used 4.0 vCPU-hours."]}}